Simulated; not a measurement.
{"formula": "La3YO6", "space_group": "R-3", "property": "point defect", "of": {"defect": "interstitial La"}, "method": {"name": "r²SCAN supercell at one k-point, searched from several starting structures in PBEsol, corrected for its size, and set against HSE06's band edges", "program": "VASP 6.6.1, with our DFT code for the band edges and the permittivity, and pydefect 0.10.1 for the correction", "known_error": "This sort of defect wasn't checked systematically, but donors' levels deeper than 0.1 eV were 0.4 eV from measured ones on average, and anion vacancies' 0.6 eV; formation energies were 0.5 eV off for Schottky and Frenkel pairs, nearly all in halides, and a like calculation of neutral oxygen vacancies was 0.8 eV off."}, "notes": ["Charges from +3 to −3 were calculated, in a supercell of 60 atoms whose images lie 10.1 Å apart. There, at one mean-value k-point, away from Γ, VASP relaxed 24 defect structures with PBEsol, and then, with r²SCAN, the best at each charge that the defect held. A relaxation stops, often at its first step in the second functional, once it is predicted to gain under 4 meV more in the first or 8 meV in the second, and that gain is counted. One that runs out of steps may have up to 50 meV left. The size correction (after Kumagai and Oba) uses a static permittivity of 14.9 to 16.6 by axis.", "The remaining notes are on the crystal's structure and ground state.", "The gap in r²SCAN is typically 20 to 30% too narrow, by our tests."], "caution": "Some of these results are doubtful; see the notes after them.", "structure": {"cell": {"a": 10.145, "c": 11.787}, "sites": [["La", "18f", 0.0384, 0.2661, 0.2089], ["Y", "3a", 0, 0, 0], ["Y", "3b", 0, 0, 0.5], ["O", "18f", 0.0274, 0.1845, 0.8776], ["O", "18f", 0.0303, 0.2121, 0.4056]], "relaxed_in": "r²SCAN", "starting_structure": "a calculated one from the Alexandria database"}, "values": {"host_band_gap_eV": 5.38, "stable_charges": [3, 2], "further_charges_may_be_stable": true, "transition_levels": [{"charges": "+3/+2", "above_valence_band_eV": null, "below_conduction_band_eV": null}], "formation_energy_with_fermi_level_at_valence_band_top_eV": {"+3": -8.82, "+2": null}, "formation_energy_with_fermi_level_in_mid_gap_eV": -0.75, "growth_for_these_energies": {"favours_the_defect": "most", "chemical_potentials_from_elements_at_0_K_eV": {"La": 0.0}, "in_equilibrium_with": ["elemental La"]}, "opposite_growth": {"chemical_potentials_from_elements_at_0_K_eV": {"La": -7.56}, "in_equilibrium_with": ["O₂ gas at 1000 K and 1 bar", "solid La₂O₃ from the Materials Project"], "adds_to_formation_energy_eV": 7.56}, "unpaired_electrons": {"+3": 0, "+2": 1}}, "ground_state": {"method": "r²SCAN", "program": "our DFT code", "energy_above_hull_meV_per_atom": 4, "magnetic_order": "none"}, "notes_on_the_results": {"notes": ["Aligned by the mean electrostatic potential, HSE06's valence-band top lies 0.69 eV below r²SCAN's, and its conduction-band bottom 0.36 eV above r²SCAN's, whose gap is 4.34 eV with the supercell's settings. Unless it is said below, a deep level stays put while those edges move, so its depth changes by that edge's shift.", "The charges' crossing (+3/+1) lies 4.16 eV above the valence-band top.", "At a charge of +3, it has 6 O at 2.32 to 2.48 Å. At a charge of +1, it has 6 O at 2.32 to 2.56 Å, and one Y atom has moved 0.9 Å away from it. At a charge of 0, with one unpaired electron and 54% of the atoms' spin on two La, it has 6 O at 2.39 to 2.58 Å, and one Y atom has moved 0.8 Å away from it. At a charge of −1, with two unpaired electrons and 40% of the atoms' spin on one La, it has 6 O at 2.48 to 2.59 Å and 1 Y at 2.98 Å, and one Y atom has moved 0.7 Å away from it. At a charge of −2, with three unpaired electrons and 31% of the atoms' spin on one La, it has 6 O at 2.48 to 2.58 Å and 1 Y at 2.98 Å, and one Y atom has moved 0.7 Å away from it. At a charge of +2 the defect has the localised electron. 39% of its orbital is on one La, with 36% in all on three more La nearby. The first La's 6 bonds to O, of 2.32 to 2.48 Å, lengthen by between 0.03 and 0.07 Å.", "These energies put the crystal 4 meV per atom above its competing phases of other formulas, which is within the functional's error, so it is taken as level with them, which narrows the chemical potentials' range or fixes them.", "The following capture's numbers are only for information, and aren't settled, since the energy of one of its two charges isn't. At a charge of +2 the defect can capture a hole from the valence-band top, which frees 3.87 eV. The atoms then move, by 2.4 amu^½ Å in mass-weighted distance, and give 0.61 eV to phonons, so the emission peaks at 3.27 eV. Of that relaxation, 0.24 eV is the correction for the cell's size, mostly for the ions' polarisation beyond it. The motion and its forces are only those within the cell. By the forces that set off that motion, the phonons' mean energy is 55 meV, and so the Huang–Rhys factor is 11. That makes the band 0.43 eV wide at half its height in the cold, and 0.49 eV at 300 K. The two states' parabolas cross 4.4 eV up, which is the classical barrier to capture without light. Any error in HSE06's gap passes into these energies.", "Where La has a partly filled d or f shell, its levels are less sure, since r²SCAN misplaces such a shell. The spin isn't settled, since with two unpaired electrons the charge of +1 lies only about 0.15 eV higher than with none; and with three unpaired electrons the charge of 0 lies only about 0.10 eV higher than with one. Much of the conduction-band bottom lies on La, whose 4f levels r²SCAN misplaces, so the defect's levels are less sure than usual.", "At a charge of +2 the electron settles on La, whose empty 4f levels r²SCAN puts too low, so that charge's energy and levels aren't settled. At a charge of −1 the electron settles on La, whose empty 4f levels r²SCAN puts too low, so that charge's energy and levels aren't settled. At a charge of −2 the electron settles on La, whose empty 4f levels r²SCAN puts too low, so that charge's energy and levels aren't settled. Whether a charge more negative than +2 is stable isn't known, since that turns on an energy that this method can't give.", "These numbers aren't settled, and are only for information. With the Fermi level at the valence-band top, the formation energy came out at −4.95 eV at a charge of +2, −0.51 eV at +1, 4.31 eV at 0, 9.27 eV at −1, 14.36 eV at −2 and 20.04 eV at −3. A localised carrier's energy is from an orbital of the distorted cell without it, and moves with its band edge from r²SCAN to HSE06. Counted from the valence-band top, the runs put the level (+3/+2) at 3.87 eV, the level (+2/+1) at 4.44 eV, the level (+1/0) at 4.82 eV, the level (0/−1) at 4.96 eV and the level (−1/−2) at 5.09 eV.", "O₂ is taken as no richer than at 1000 K and 1 bar, and all else is at 0 K. With the Fermi level less than 2.94 eV above the valence-band top its energy is below zero, so it would form until it had pushed the Fermi level back.", "The size correction reaches 2.0 eV, so the energy at a charge of +3 is less sure. Each charge's spin was chosen at a k-point that splits degenerate levels, and in PBEsol unless another came close there, so a higher one may be the true one. Only its likeliest places were calculated, so a lower one may have been missed. Only the nearest neighbours are listed, so longer bonds may be left out. HSE06 often makes so wide a gap too narrow, by a few tenths of an eV or, in the widest, by over 2 eV, so levels may lie further from one edge or both than is given, and one just inside the true gap may be missed. The edges' error also passes into the formation energies of charged states, and of those with a shallow or localised carrier.", "The remaining notes are on the crystal's structure and ground state.", "Learned potentials relaxed some other structures of this formula and put them higher, and DFT didn't calculate them, so one may still be lower."]}, "run_times": {"this_property": ["Our DFT code, r²SCAN single point (20 atoms, 32 k-points): 11 s on 4 vCPUs (Intel Xeon 6975P-C).", "Our DFT code, HSE06 single point with band energies (20 atoms, 3×3×3 k-mesh, bands at 1 k-point): 72 s on 16 vCPUs (AMD EPYC).", "Our DFT code, r²SCAN single point with band energies (20 atoms, 54 k-points, bands at 4 k-points): 6 s on 16 vCPUs (AMD EPYC).", "Our DFT code, r²SCAN DFPT Γ-point phonons, permittivity and Born charges with their ground state (20 atoms, 32 k-points, further k-points of its own for the field's response): 32 s on 16 vCPUs (AMD EPYC).", "pydefect, finite-size charge corrections, 40 runs: 2 to 5 s each on 4 vCPUs (AMD EPYC), summing to 1.7 min.", "Its runs, timed or not, include those on the perfect crystal, and any on an element, but not those behind its hull of competing phases."]}}